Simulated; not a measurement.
{"formula": "ZnSnAs2", "space_group": "I-42d", "property": "refractive index and optical absorption", "method": {"name": "r²SCAN+rVV10 by independent particles, moved to HSE06's gap, without excitons, local fields, phonons or spin–orbit coupling", "program": "dft", "known_error": "In our tests on 54 crystals with direct gaps over 1.2 eV, it missed the refractive index measured below the gap by 3% on average, while Abbe numbers were about a quarter too high, and absorption near the edge was often only half the measured."}, "notes": ["The remaining notes are on the crystal's structure and ground state.", "The ground state's two gaps alone don't show whether spin–orbit coupling has inverted the bands."], "caution": "Some of these results are doubtful; see the notes after them.", "structure": {"cell": {"a": 5.84, "c": 11.715}, "sites": [["Zn", "4a", 0, 0, 0], ["Sn", "4b", 0, 0, 0.5], ["As", "8d", 0.2262, 0.25, 0.125]], "relaxed_in": "r²SCAN+rVV10", "starting_structure": "a measured one from the Crystallography Open Database"}, "values": {"refractive_index_at_long_wavelengths": 3.52, "electronic_permittivity": 12.4, "refractive_index_at_589_nm": 4.35, "refractive_index_at_589_nm_by_polarisation": {"across c": 4.34, "along c": 4.37}, "birefringence_at_long_wavelengths": 0.028, "birefringence_at_589_nm": 0.028, "abbe_number": null, "onset_of_direct_absorption_at_1_per_μm_eV": 0.82, "onset_above_band_gap_eV": 0.06, "onset_of_direct_absorption_at_10_per_μm_eV": 2.02, "direct_absorption_at_589_nm_per_μm": 12, "efficiency_of_an_ideal_solar_cell_0.5_μm_thick_by_direct_absorption_percent": 23.4}, "measured": ["Measured: electronic permittivity 13 (in the basal plane)."], "ground_state": {"method": "r²SCAN+rVV10", "program": "dft", "energy_above_hull_meV_per_atom": 0, "magnetic_order": "none"}, "notes_on_the_results": {"notes": ["Every transition is moved up by 0.39 eV, which makes the least direct gap 0.76 eV, as in HSE06. That is also its band gap.", "The transition across r²SCAN+rVV10's least direct gap, at Γ, is allowed: its Kane energy 2|p|²/m is 15 eV, as a mean over polarisations (15 across c and 14 along c). That is summed over the 3 transitions within about 0.03 eV of the lowest.", "Up to 8 eV, the mean ε₂, smoothed, has peaks of 14 at 2.5 eV and 19 at 4.7 eV.", "Light of 589 nm lies above the direct gap, so the index there is the real part of a complex one, which we haven't tested and which can change fast with the wavelength. The mean index doesn't rise from 656 nm to 486, where it is 4.06 and 3.94, so it has no Abbe number.", "Sunlight (AM1.5G) offers 56.9 mA/cm² above the band gap of 0.76 eV, of which a film 500 nm thick on a mirror, with no reflection at its front, absorbs 52.9. With only the radiative loss of a perfect absorber with that gap, a film's efficiency would be 23.4%. That is as uncertain as the absorption near the edge.", "The shift exceeds the gap that it corrects, so the strength of the absorption near the edge is uncertain.", "Spin–orbit coupling, which is left out, narrows the least direct gap by 0.12 eV, and may move the onsets by as much.", "The onsets share the error of HSE06's gap. In our tests on 27 semiconductors to which it gave under 1 eV, HSE06 missed the measured gap by 0.2 eV on average.", "The remaining notes are on the crystal's structure and ground state.", "In r²SCAN+rVV10, a gap as narrow as this crystal's is often half the real one, or less."]}, "run_times": {"this_property": ["HSE06 single point with band energies (8 atoms, 75 k-points, bands at 2 k-points): 48 s on 16 vCPUs (Intel Xeon).", "r²SCAN+rVV10 single point with independent-particle optics, 2 runs (8 atoms, 144 k-points): 31 s (1 k-point for the optics, 11 empty bands) and 7.0 min (37 empty bands) on 4 vCPUs (Intel Xeon).", "Together these used 43 vCPU-minutes."]}}